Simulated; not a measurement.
{"formula": "Na3CePu2Se6", "space_group": "C2/m", "property": "electric field gradients and quadrupole couplings", "method": {"name": "r²SCAN+rVV10", "program": "dft", "known_error": "In our tests on 74 crystals, none a known magnet or with a U, 83 quadrupole couplings lay typically 10% from the measured ones, but small ones can be far off, and in four salts with nearly degenerate d orbitals Fe's Mössbauer splittings were mostly 1.6 to 3 times too large."}, "notes": ["The gradients are for atoms at rest. Vzz is the tensor's principal value of largest size. A coupling is the size of eQVzz/h, for the isotope's tabulated quadrupole moment Q (Stone, IAEA, INDC(NDS)-0833, 2021). A site's number counts its element's sites in the structure's order.", "Spin–orbit coupling is left out, which can move the gradients at and beside Ce and Pu. In our tests it moved some heavy elements' by next to nothing, and Bi's in Bi₂Se₃ by over half.", "The gradients are those of the magnetic state, whose order, uneven filling of the orbitals or slight distortion can give a site a gradient or an asymmetry that the structure's symmetry forbids. Where it makes a site's atoms differ, the largest is given. An NQR line leaves out the hyperfine field of that order, which would split it.", "The remaining notes are on the crystal's structure and ground state.", "r²SCAN leaves the 4f electron of trivalent Ce at the Fermi level, which can make an insulator a metal. A partly filled 4f shell has several states in r²SCAN, and a calculation can end in one that is up to 0.1 eV per atom above the lowest.", "A partly filled 5f shell has several states in r²SCAN, and a calculation can end in one that is up to 0.1 eV per atom above the lowest, with another gap and another ranking of the magnetic orders.", "r²SCAN puts the filled 5f levels of plutonium too high and the empty ones too low, so the real gap may be much wider than r²SCAN's.", "r²SCAN+rVV10 can choose the wrong magnetic order, or give one to a crystal that really has none."], "caution": "The crystal's structure or ground state is in some doubt; see the notes after the results.", "structure": {"cell": {"a": 7.392, "b": 12.725, "c": 7.244, "beta": 109.72}, "sites": [["Na", "2a", 0, 0, 0], ["Na", "4g", 0, 0.3337, 0], ["Ce", "2d", 0, 0.5, 0.5], ["Pu", "4h", 0, 0.1667, 0.5], ["Se", "4i", 0.2419, 0, 0.7378], ["Se", "8j", 0.2474, 0.3313, 0.7378]], "relaxed_in": "r²SCAN+rVV10", "starting_structure": "a calculated one from the Alexandria database"}, "values": {"sites": {"Na1": {"Vzz_1e21_V_per_m2": -0.143, "asymmetry": 0.01, "Vzz_axis": "towards a neighbouring Se", "isotope": "23Na", "quadrupole_coupling_size_MHz": 0.361, "highest_NQR_line_MHz": 0.18}, "Na2": {"Vzz_1e21_V_per_m2": -0.047, "asymmetry": 0.61, "Vzz_axis": "at 45° to its shortest bond (to Se)", "isotope": "23Na", "quadrupole_coupling_size_MHz": 0.118, "highest_NQR_line_MHz": 0.062}, "Ce": {"Vzz_1e21_V_per_m2": null}, "Pu": {"Vzz_1e21_V_per_m2": null}, "Se1": {"Vzz_1e21_V_per_m2": -1.58, "asymmetry": 0.15}, "Se2": {"Vzz_1e21_V_per_m2": 1.47, "asymmetry": 0.6}}}, "ground_state": {"method": "r²SCAN+rVV10", "program": "dft", "energy_above_hull_meV_per_atom": 0, "magnetic_order": "antiferromagnetic"}, "notes_on_the_results": {"notes": ["In 10²¹ V/m², Vzz comes out as +3.25 (asymmetry 0.04) at Ce and +9.94 (asymmetry 0.34) at Pu. That isn't given as a value, since the f shell may be partly filled, and this calculation can't be relied on for which of its orbitals are filled.", "The remaining notes are on the crystal's structure and ground state.", "The ground state's moments on plutonium are the spins alone, without the orbital moments that spin–orbit coupling brings. The real moments on plutonium, and their order, may be quite different, or they may vanish.", "The ground state's band edges weren't searched for again with spin–orbit coupling, so its gap with that may be too wide."]}, "run_times": {"this_property": ["r²SCAN+rVV10 single point with electric field gradients (24 atoms, 75 k-points, spin-polarised): 2.3 min on 16 vCPUs (Intel Xeon)."]}}